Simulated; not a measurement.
{"formula": "HgCr2S4", "space_group": "Fd-3m", "property": "the optical frequencies, with the atoms that move in each", "method": {"name": "lattice dynamics at Γ, starting from the crystal as relaxed in AM05", "program": "VASP 6.6.1", "run_in": "AM05", "as_run": ["VASP calculated the vibrations at Γ from displacements in AM05, for the relaxed crystal, in its magnetic order."], "in_general": "The harmonic frequencies at the zone centre of the primitive cell are calculated in the ground state's own method and magnetic order, for a metal or an insulator. They leave out the longitudinal shift, anharmonicity and the rest of the zone, so they can't show that a crystal is stable. Against 15 or more crystals' measurements, r²SCAN's and HSE06's highest frequency was typically 2 or 3% off, more if soft. Our DFT code gives the force constants, or VASP the forces on displaced atoms, from which our own scripts take them. The scripts impose the crystal's symmetry and the acoustic sum rule, and find the modes.", "caveats": ["The ground state's runs didn't search the filling of the open d or f shell, so a state of lower energy, perhaps with a gap, may have been missed."]}, "notes": ["VASP calculated the vibrations at Γ from displacements in AM05, for the relaxed crystal, in its magnetic order."], "structure": {"origin_choice": 2, "cell": {"a": 10.178}, "sites": [["Hg", "8a", 0.125, 0.125, 0.125], ["Cr", "16d", 0.5, 0.5, 0.5], ["S", "32e", 0.2668, 0.2668, 0.2668]], "relaxed_in": "AM05", "starting_structure": "a calculated one from the Materials Project"}, "values": {"lowest_optical_vibration_at_Γ_in_cm⁻¹": 65, "highest_vibration_at_Γ_without_the_longitudinal_shift_in_cm⁻¹": 370}, "notes_on_the_results": {"notes": ["Optical vibrations at Γ in cm⁻¹, each with the element that has the largest share of its kinetic energy: 65 (×3, 97% Hg), 74 (×3, 47% Hg), 126 (×3, 55% Cr), 199 (×2, 74% Cr), 226 (×3, 63% Cr), 233 (×3, 100% S), 249 (×2, 100% S), 263 (×3, 99% S), 290 (×3, 55% S), 291 (×2, 74% S), 297 (83% Cr), 316 (×3, 53% Cr), 325 (×3, 98% S), 348 (×3, 65% S), 364 (83% S), 370 (100% S).", "Each element's frequency in cm⁻¹, if one of its atoms moved in every primitive cell, all in step, with the other atoms held, as a root mean square over sites and directions: Hg 82, Cr 245 and S 274. The root mean square of all the frequencies at Γ, with the three acoustic ones as zero, is 247 cm⁻¹."]}, "run_times": {"this_calculation": ["VASP, AM05 forces in one displaced cell for Γ phonons, 4 runs (14 atoms, 7×7×7 k-mesh, spin-polarised): 6.8 to 19 min each on 16 vCPUs (AMD EPYC), summing to 57 min."]}}